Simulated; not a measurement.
{"conductor": "CoSi2 (fluorite)", "grain_boundary": "asymmetric 61.9° boundary (1 -5 5)/(-7 -1 1) (Σ17)", "guest": "Si in place of Co", "series": ["Si in place of Co at the asymmetric 61.9° boundary (1 -5 5)/(-7 -1 1) (Σ17) of CoSi2 (fluorite)", "1.98 guests per nm² at the asymmetric 61.9° boundary (1 -5 5)/(-7 -1 1) (Σ17) of CoSi2 (fluorite)"], "method_of_the_energies": "Plane-wave PAW DFT in our DFT code, at 0 K, without vibrations or spin–orbit coupling. The periodic cell has 240 atoms, and two boundaries about 15 Å apart, which an inversion makes alike. r²SCAN relaxed its atoms (to 0.015 eV/Å, on a coarser mesh, and without the program's test for saddles) and its third vector. The energies are single points on a mesh of 20 k-points in the whole zone, in a single layer along the normal, with a Gaussian smearing of 0.15 eV extrapolated to none, and with the search for lower electronic states on. Those in PBEsol and RPBE are on r²SCAN's structures, scaled evenly to each method's own bulk volume. The plane waves fade out smoothly around 510 eV in r²SCAN, 450 eV in PBEsol and 450 eV in RPBE. The segregation energy is the mean cost of moving a guest to the boundary from the perfect crystal, so a negative one favours the boundary. In the perfect crystal the guest is the same antisite, which needn't be the way in which the crystal takes up that excess. That cell is fixed, and has 144 sites and 80 k-points. Any of the host's formula units that are gained or lost count at the bulk's energy. The clean boundary has the same cutoffs and k-points.", "method_of_the_resistance": "Landauer transmission at zero bias between two semi-infinite perfect crystals, from plane-wave PAW DFT in our DFT code, in r²SCAN, PBEsol and LAK (the meta-GGA of Lebeda, Aschebrock and Kümmel), all on one structure. The junction's potential comes from a slab of 360 atoms, with about 15 Å or more of each crystal, k-points that span 38 Å or more, a Gaussian smearing of 0.1 eV and no search for lower electronic states. Each crystal's potential comes from a bulk run of its own. The plane waves fade out smoothly around 510 eV in r²SCAN, 390 eV in PBEsol and 570 eV in LAK. The conductance per area, G, is averaged over the electrons' energies at 300 K, with the atoms at rest, and is summed over 58 inequivalent k-points in r²SCAN, on a fixed mesh of 14×8. With G₁ and G₂ the perfect crystals' ballistic conductances, the specific resistance is 1/G − (1/G₁ + 1/G₂)/2, a formula that takes the arriving electrons' directions to be randomised. 1 fΩ m² is 10⁻¹⁵ Ω m². The junction is one boundary of the periodic cell, cut midway to the next on each side, and not relaxed again. The program's second, refined self-consistent run was left out.", "structure_found_by": "The clean boundary is the lowest that r²SCAN relaxed after a search on learned potentials. Each of its repeats was given 2 guests. 4 independent searches, and one more from their best, made 11,261 trials on the learned PET-MAD-XS, many with annealing, that varied the guests' places and the host's atoms. The learned PET-MAD ranked the best, and another learned potential annealed the lowest again. r²SCAN relaxed 22 candidates, and this is the lowest that ended soundly, as the relaxation's mesh ranked them. No larger repeat was tried, and the search kept the boundary to a layer about 10 Å thick. The host could rebuild, so the added resistance includes any change of the host's own form, and the segregation energy any gain that the clean boundary's search had missed. A guest here is one more Si atom and one Co atom fewer, on no fixed site.", "tests": "For three lone O and C atoms at such boundaries in Ru and Cu, finer meshes at the boundary changed the segregation energy by at most 0.025 eV (2.5%). A finer sum over k-points, with 15 Å of each crystal in place of 11, changed the added resistance by at most 3% of itself. Thicker grains weren't tested with a guest. Without one, grains about 1.7 times as thick changed the resistance by 7% in MoSi2, by 4% in Cu and by under 2% in seven other conductors. On 15 ordered grain boundaries in 11 conductors, 25 Å of each crystal in the slab changed the resistance by at most 0.5%. As a second code, SIESTA with TBtrans repeated 21 of our smaller general boundaries and faults in PBEsol, on the same structures and by the same formula. Of those, 9 had guests, and all were drawn at random. Our DFT code's whole resistance differed from SIESTA's by a median 0.9%, and by at most 19%.", "lab_check": "We found no usable measurement of what a known amount of an impurity adds to a boundary's resistance. On elemental metals' clean boundaries this method missed its lab check, as in earlier studies, since real polycrystals resisted up to several times as much. These energies haven't been compared with measurements.", "geometry": {"chosen": "At random, from the boundaries with unlike planes on the two sides that fit a small periodic cell, are turned by over 15° and lie over 10° from a symmetric one, leaving out those near Σ3 to Σ11. It stands for a general boundary, but isn't a draw from a real film's.", "lower grain": {"plane": "(1 -5 5)", "along_x": "[0 -1 -1]"}, "upper grain": {"plane": "(-7 -1 1)", "along_x": "[0 -1 -1]"}, "disorientation_deg": 61.9, "that_smallest_equivalent_rotation's_axis_from_the_boundary's_normal_deg": 37, "sigma": 17, "largest_strain_of_either_grain_in_the_plane_percent": 0.0, "r²SCAN_lattice_constants_A": [5.316, 5.316, 5.316]}, "doubts": ["The added resistance includes any change of the host's own form, which wasn't told apart from the guests' effect.", "Some of these results are doubtful; see the notes after them."], "guests_per_nm2": 1.98, "Si_atoms_beyond_the_formula's_per_nm2": 5.9, "segregation_energy_eV": {"r²SCAN": -0.72, "PBEsol": -0.88, "RPBE": -0.63}, "resistance": {"r²SCAN": {"specific_resistance_fOhm_m2": 1.64, "conductance_per_fOhm_m2": 0.3452, "perfect_crystal's_ballistic_conductance_per_fOhm_m2": {"lower grain": 0.8, "upper grain": 0.792}, "percent_of_channels_reflected": {"lower grain": 56.9, "upper grain": 56.4}, "percent_that_must_reflect_for_want_of_a_channel_at_the_same_wavevector_of_this_cell": {"lower grain": 6.0, "upper grain": 5.0}, "change_in_the_resistance_on_every_other_k_point_percent": -1.6}, "PBEsol": {"specific_resistance_fOhm_m2": 1.58, "conductance_per_fOhm_m2": 0.3534, "perfect_crystal's_ballistic_conductance_per_fOhm_m2": {"lower grain": 0.806, "upper grain": 0.801}, "percent_of_channels_reflected": {"lower grain": 56.2, "upper grain": 55.9}, "percent_that_must_reflect_for_want_of_a_channel_at_the_same_wavevector_of_this_cell": {"lower grain": 6.0, "upper grain": 5.0}, "change_in_the_resistance_on_every_other_k_point_percent": -2.6}, "LAK": {"specific_resistance_fOhm_m2": 1.69, "conductance_per_fOhm_m2": 0.3378, "perfect_crystal's_ballistic_conductance_per_fOhm_m2": {"lower grain": 0.796, "upper grain": 0.784}, "percent_of_channels_reflected": {"lower grain": 57.5, "upper grain": 56.9}, "percent_that_must_reflect_for_want_of_a_channel_at_the_same_wavevector_of_this_cell": {"lower grain": 6.0, "upper grain": 5.0}, "change_in_the_resistance_on_every_other_k_point_percent": -0.6}}, "its_range_across_methods_as_percent_of_their_mean": 6.7, "resistivity_that_one_such_boundary_across_a_line_every_10_nm_would_add_uOhm_cm": {"r²SCAN": 16.4, "PBEsol": 15.8, "LAK": 16.9}, "the_clean_boundary": {"r²SCAN_energy_J_m2": 1.13, "specific_resistance_fOhm_m2": {"r²SCAN": 2.97, "PBEsol": 2.86, "LAK": 3.09}}, "added_resistance": {"fOhm_m2": {"r²SCAN": -1.326, "PBEsol": -1.274, "LAK": -1.394}, "as_percent_of_the_clean": {"r²SCAN": -44.7, "PBEsol": -44.6, "LAK": -45.1}, "agreement": "Every method has the resistance fall.", "fOhm_m2_on_every_other_k_point": {"r²SCAN": -1.402, "PBEsol": -1.368, "LAK": -1.442}}, "the_boundary": {"about": "In r²SCAN, against the perfect crystal with as many atoms, so that the excess volume and the changes in pairs include the change of composition. An atom is disturbed if its dozen or so nearest neighbours lie, as a root mean square, over 0.23 Å from their places on either side, where one of the wrong element counts as missing. A guest's neighbours reach to 1.25 times its shortest bond to another element, allowing for the atoms' sizes.", "the_guest_in_the_bulk": {"sort": "in an atom's place", "neighbours_A": [["Si", 2.45], ["Si", 2.45], ["Si", 2.45], ["Si", 2.45], ["Si", 2.45], ["Si", 2.45], ["Si", 2.45], ["Si", 2.45], ["Co", 3.75], ["Co", 3.75], ["Co", 3.75], ["Co", 3.75], ["Co", 3.75], ["Co", 3.75], ["Co", 3.75], ["Co", 3.75], ["Co", 3.75], ["Co", 3.75], ["Co", 3.75], ["Co", 3.75]], "Voronoi_volume_A3": 12.7, "Bader_charge_e": -0.8}, "host's_atoms_gained_by_each_repeat": 3, "with_the_guests": {"repeat's_area_A2": 100.9, "excess_volume_A3_per_A2": 0.22, "disturbed_atoms_per_nm2": 47.6, "thickness_of_their_layer_A": 6.9, "change_in_pairs_within_2.48_A_per_nm2": {"Si–Si": 9.9, "Si–Co": -19.8, "Co–Co": 0.0}, "shortest_distances_A": {"Si–Si": {"here": 2.42, "in_the_bulk": 2.66}, "Si–Co": {"here": 2.22, "in_the_bulk": 2.3}, "Co–Co": {"here": 3.5, "in_the_bulk": 3.76}}, "roomiest_hole's_distance_to_its_atoms_A": {"here": 2.3, "in_the_bulk": 2.3}}, "clean": {"repeat's_area_A2": 100.9, "excess_volume_A3_per_A2": 0.18, "disturbed_atoms_per_nm2": 66.4, "thickness_of_their_layer_A": 9.1, "change_in_pairs_within_2.48_A_per_nm2": {"Si–Si": 5.9, "Si–Co": -12.9, "Co–Co": 0.0}, "shortest_distances_A": {"Si–Si": {"here": 2.29, "in_the_bulk": 2.66}, "Si–Co": {"here": 2.17, "in_the_bulk": 2.3}, "Co–Co": {"here": 2.54, "in_the_bulk": 3.76}}, "roomiest_hole's_distance_to_its_atoms_A": {"here": 2.3, "in_the_bulk": 2.3}}}, "structure": {"repeat_in_the_plane_A": [[7.5173, 0.0, 0.0], [1.8793, 13.4211, 0.0]], "lower_crystal": {"fills_the_heights_below_A": 0.0, "vectors_A": [[-3.7586, 0.0, 0.0], [-1.8793, -13.4211, 0.0], [0.0, 5.2632, 0.7443]], "atoms_A": [["Co", 15.035, 10.79, -0.372], ["Si", 13.155, 12.105, -0.186], ["Si", 9.397, 14.737, 0.186]]}, "atoms_between_A": [["Si", 3.768, 1.312, 0.184], ["Si", 7.527, 1.312, 0.184], ["Co", 1.89, 2.622, 0.418], ["Co", 5.649, 2.622, 0.418], ["Si", 3.762, 3.944, 0.601], ["Si", 7.521, 3.944, 0.601], ["Si", 7.523, 6.56, 0.972], ["Si", 3.765, 6.56, 0.972], ["Co", 1.883, 7.877, 1.078], ["Co", 5.641, 7.877, 1.078], ["Si", 7.521, 9.202, 1.23], ["Si", 3.762, 9.202, 1.23], ["Si", 3.761, 11.873, 1.621], ["Si", 7.52, 11.873, 1.621], ["Co", 1.876, 13.189, 1.88], ["Co", 5.635, 13.189, 1.88], ["Si", 5.628, 1.069, 2.11], ["Si", 1.869, 1.069, 2.11], ["Si", 1.891, 3.654, 2.478], ["Si", 5.65, 3.654, 2.478], ["Co", 3.78, 4.968, 2.667], ["Co", 7.539, 4.968, 2.667], ["Si", 5.658, 6.309, 2.781], ["Si", 1.899, 6.309, 2.781], ["Si", 5.659, 8.947, 3.075], ["Si", 1.9, 8.947, 3.075], ["Co", 7.513, 10.28, 3.265], ["Co", 3.755, 10.28, 3.265], ["Si", 1.883, 11.598, 3.5], ["Si", 5.642, 11.598, 3.5], ["Si", 7.501, 0.761, 3.959], ["Si", 3.742, 0.762, 3.959], ["Co", 5.629, 2.097, 4.217], ["Co", 1.87, 2.097, 4.217], ["Si", 3.725, 3.431, 4.39], ["Si", 7.484, 3.431, 4.39], ["Si", 3.796, 6.016, 4.671], ["Si", 7.555, 6.016, 4.671], ["Co", 5.732, 7.395, 4.819], ["Co", 1.973, 7.395, 4.819], ["Si", 7.603, 8.689, 4.828], ["Si", 3.844, 8.689, 4.828], ["Si", 3.782, 11.291, 5.246], ["Si", 7.541, 11.291, 5.246], ["Co", 1.891, 12.552, 5.68], ["Co", 5.65, 12.553, 5.68], ["Si", 1.841, 0.475, 5.769], ["Si", 5.599, 0.475, 5.769], ["Si", 5.494, 3.158, 6.233], ["Si", 1.735, 3.157, 6.233], ["Si", 5.483, 5.788, 6.454], ["Si", 1.725, 5.788, 6.454], ["Co", 7.373, 4.471, 6.527], ["Co", 3.614, 4.471, 6.527], ["Si", 2.631, 8.04, 6.945], ["Si", 6.389, 8.04, 6.945], ["Si", 4.535, 9.577, 7.183], ["Si", 8.293, 9.577, 7.183], ["Si", 2.611, 11.237, 7.521], ["Si", 6.37, 11.238, 7.521], ["Si", 8.574, 13.15, 7.839], ["Si", 4.815, 13.15, 7.839], ["Si", 1.205, 1.573, 8.12], ["Si", 4.964, 1.573, 8.12], ["Co", 4.567, 7.463, 8.124], ["Co", 8.326, 7.463, 8.124], ["Si", 2.941, 3.438, 8.488], ["Si", 6.7, 3.438, 8.489], ["Co", 8.234, 11.134, 8.829], ["Co", 4.475, 11.134, 8.829], ["Si", 4.519, 5.337, 8.879], ["Si", 0.761, 5.337, 8.879], ["Co", 3.11, 1.359, 9.37], ["Co", 6.868, 1.359, 9.37], ["Si", 6.453, 7.115, 9.41], ["Si", 2.694, 7.115, 9.41], ["Si", 4.568, 9.003, 9.813], ["Si", 8.327, 9.003, 9.812], ["Co", 6.389, 4.939, 10.152], ["Co", 2.631, 4.938, 10.152], ["Si", 2.649, 10.802, 10.155], ["Si", 6.407, 10.802, 10.155], ["Si", 4.73, 12.705, 10.493], ["Si", 8.488, 12.705, 10.494], ["Si", 4.857, 1.076, 10.787], ["Si", 1.098, 1.076, 10.787], ["Co", 6.458, 8.699, 11.058], ["Co", 2.699, 8.699, 11.058], ["Si", 2.841, 2.876, 11.161], ["Si", 6.6, 2.876, 11.161], ["Si", 0.802, 4.744, 11.526], ["Si", 4.56, 4.745, 11.526], ["Co", 2.841, 12.421, 11.759], ["Co", 6.6, 12.421, 11.759], ["Si", 2.707, 6.546, 11.908], ["Si", 6.466, 6.546, 11.908], ["Si", 8.351, 8.435, 12.357], ["Si", 4.593, 8.435, 12.357], ["Co", 0.955, 2.634, 12.449], ["Co", 4.714, 2.634, 12.449], ["Si", 2.787, 10.301, 12.715], ["Si", 6.546, 10.301, 12.715], ["Si", 8.464, 12.127, 13.078], ["Si", 4.705, 12.127, 13.078], ["Co", 8.348, 6.296, 13.207], ["Co", 4.589, 6.296, 13.207], ["Si", 0.934, 0.555, 13.448], ["Si", 4.693, 0.555, 13.448], ["Si", 6.578, 2.374, 13.772], ["Si", 2.819, 2.373, 13.772], ["Co", 8.432, 10.025, 14.017], ["Co", 4.673, 10.025, 14.017], ["Si", 0.878, 4.201, 14.149], ["Si", 4.637, 4.201, 14.149], ["Si", 2.724, 6.038, 14.516], ["Si", 6.483, 6.038, 14.516], ["Co", 2.811, 0.286, 14.749], ["Co", 6.569, 0.286, 14.749], ["Si", 4.647, 7.89, 14.895], ["Si", 8.405, 7.89, 14.895]], "upper_crystal": {"fills_the_heights_above_A": 15.103, "vectors_A": [[-3.7586, 0.0, 0.0], [1.8794, -13.4211, 0.0], [0.0, 3.6842, 0.7443]], "atoms_A": [["Co", 12.178, 8.953, 19.197], ["Si", 10.299, 9.216, 17.894], ["Si", 6.54, 9.742, 15.289]]}}, "notes_on_the_results": {"doubts": ["Fewer than two of the independent searches ended on a form that r²SCAN puts within 0.03 J/m² of this one, so a lower one may well exist.", "Of the clean boundary. In r²SCAN, PBEsol and LAK: a crystal's potential in the slab strays from its bulk's by over 0.15 eV somewhere, so the slab may be too short."]}, "run_times": ["search for the boundary's low forms, on the learned potentials PET-MAD-XS and PET-MAD, 5 runs: 6,012 to 6,153 s each on 32 vCPUs (AMD EPYC, Intel Xeon).", "anneals by molecular dynamics, and relaxations with a learned potential, and not DFT, 2 runs (234 to 240 atoms): 288 to 456 s each on one shared H100.", "r²SCAN relaxation of a form of the boundary, in our DFT code, 9 runs (234 to 240 atoms): 203 to 674 s each on 16 vCPUs (AMD EPYC 9755, Intel Xeon, Intel Xeon 6975P-C, Intel Xeon Platinum 8488C).", "r²SCAN relaxation of a form of the boundary, in our DFT code, 13 runs (234 to 240 atoms): 12 to 19 s each on one H100.", "r²SCAN relaxation of the guest in the perfect crystal, in our DFT code (144 atoms): 13 s on one H100.", "r²SCAN single point of the perfect supercell, in our DFT code, 2 runs (144 atoms): 8 to 44 s each on one H100.", "r²SCAN single point of the guest in the perfect crystal, in our DFT code (144 atoms): 62 s on one H100.", "PBEsol relaxation of the bulk, in our DFT code (3 atoms): 7 s on 16 vCPUs (AMD EPYC).", "PBEsol single point of the guest in the perfect crystal, in our DFT code (144 atoms): 35 s on one H100.", "PBEsol single point of the perfect supercell, in our DFT code (144 atoms): 27 s on one H100.", "RPBE relaxation of the bulk, in our DFT code (3 atoms): 10 s on 16 vCPUs (AMD EPYC).", "RPBE single point of the guest in the perfect crystal, in our DFT code (144 atoms): 35 s on one H100.", "RPBE single point of the perfect supercell, in our DFT code (144 atoms): 31 s on one H100.", "r²SCAN single point of the bicrystal with its guests, in our DFT code (240 atoms): 51 s on one H100.", "r²SCAN single points of the grains' perfect crystals, in our DFT code (3 atoms): 16 s on one H200.", "PBEsol single point of the bicrystal with its guests, in our DFT code (240 atoms): 21 s on one H100.", "PBEsol single points of the grains' perfect crystals, in our DFT code (3 atoms): 15 s on one H200.", "RPBE single point of the bicrystal with its guests, in our DFT code (240 atoms): 22 s on one H100.", "RPBE single points of the grains' perfect crystals, in our DFT code (3 atoms): 13 s on one H200.", "r²SCAN single point of the bicrystal, in our DFT code (234 atoms): 47 s on one H200.", "PBEsol single point of the bicrystal, in our DFT code (234 atoms): 19 s on one H200.", "RPBE single point of the bicrystal, in our DFT code (234 atoms): 36 s on one H200.", "r²SCAN transmission in our DFT code, 2 runs (357 to 360 atoms): 171 to 174 s each on one H100.", "PBEsol transmission in our DFT code, 2 runs (357 to 360 atoms): 130 to 136 s each on one H100.", "LAK transmission in our DFT code, 2 runs (357 to 360 atoms): 194 to 200 s each on one H100."]}